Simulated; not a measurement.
{"formula": "CuFeO2", "space_group": "P6_3/mmc", "property": "effective masses", "method": {"name": "r²SCAN+U without spin–orbit coupling or phonons, as the bare bands' conductivity masses, averaged over each edge's carriers at 300 K", "program": "The DFT code and BoltzTraP2 26.3.1"}, "notes": ["A carrier's mass is the harmonic mean over directions.", "The distance to the next band is the least at one k-point, among the states within 0.1 eV of the edge.", "The masses are averaged over magnetic domains.", "The moments are held in their order, which a real crystal may have lost at 300 K. Another order, even of nearly the same energy, can halve or double a heavy mass.", "Values are capped at 50 mₑ. A heavier mass is only rough, and the interpolation's noise can make it far too light.", "The magnetic cell is 4 times as large as the crystal's primitive cell. That folds the bands, so the next band can be the same one, brought from another wavevector.", "These masses can depend strongly on the U, and with the same U two codes differed by a quarter in one of our tests. Real carriers in such a crystal may hop as small polarons, which are left out.", "The remaining notes are on the crystal's structure and ground state.", "r²SCAN binds monovalent Cu in oxides too weakly against divalent Cu and the metal, by about 0.1 eV for each Cu atom in our test against measurement. So it makes Cu₂O unstable against CuO and Cu, though the real one is stable.", "In our tests on oxides, the gap in r²SCAN with a U missed measured ones by 0.5 eV on average, and was about as often too wide as too narrow.", "r²SCAN+U can choose the wrong magnetic order, or give one to a crystal that really has none."], "caution": "Some of these results are doubtful; see the notes after them.", "values": {"electron_mass_mₑ": 3.3, "electron_masses_by_direction_mₑ": {"in the ab plane": 2.2, "along c": "over 50"}, "electron_density_of_states_mass_mₑ": 7.4, "effective_density_of_conduction_states_at_300_K_per_cm3": 5e+20, "distance_to_the_next_conduction_band_of_its_spin_eV": 0.0, "hole_mass_mₑ": 5.0, "hole_masses_by_direction_mₑ": {"in the ab plane": 3.8, "along c": 14}, "hole_density_of_states_mass_mₑ": 15, "effective_density_of_valence_states_at_300_K_per_cm3": 1.5e+21, "distance_to_the_next_valence_band_of_its_spin_eV": 0.0}, "structure": {"cell": {"a": 3.04, "c": 11.422}, "sites": [["Cu", "2c", "1/3", "2/3", 0.25], ["Fe", "2a", 0, 0, 0], ["O", "4f", "1/3", "2/3", 0.0901]], "relaxed_in": "r²SCAN+U (U = 2.5 eV on Fe)", "starting_structure": "a measured one from the Crystallography Open Database"}, "ground_state": {"method": "r²SCAN+U", "program": "dft", "energy_above_hull_meV_per_atom": 12, "magnetic_order": "antiferromagnetic"}, "notes_on_the_results": {"notes": ["Electrons: 2.19 mₑ in the ab plane and 94 along c, with a harmonic mean of 3.25. Their density-of-states mass, with all bands and valleys, is 7.36 mₑ. At the edge's own wavevector, the next band of its spin lies 0.04 eV higher. Among the states within 0.1 eV of the edge, that vertical distance falls to zero.", "The gap of these bands, 1.04 eV, is well under HSE06's, 1.83, but HSE06 can overstate the gaps of such compounds, so either may be the nearer.", "The remaining notes are on the crystal's structure and ground state.", "In its magnetic order, a distortion strains the crystal by up to 0.2%, which is averaged out in the structure that is given."], "on_the_method": {"known_error": "We have no test on magnets or on bands as narrow as its electrons' and holes', whose masses depend strongly on the functional and the U, and whose real carriers often hop as small polarons."}}, "run_times": {"this_property": ["r²SCAN+U single point with band energies, 9 runs (32 atoms, 144 k-points, spin-polarised): from 35 s (bands at 1 k-point) to 2.0 min (bands at 40 k-points) on 16 vCPUs (AMD EPYC), summing to 13 min.", "BoltzTraP2, band interpolation and Boltzmann transport (32 atoms, 30 bands, 725 irreducible k-points): 33 s on 4 vCPUs (AMD EPYC).", "Together these used 3.6 vCPU-hours."]}}